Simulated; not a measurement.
{"formula": "FeNi6Au", "space_group": "P4/mmm", "property": "magnetic ground state among collinear orders", "method": {"name": "r²SCAN", "program": "dft", "known_error": "On metals of V to Ni other than oxides and halides in our tests, it told rightly whether a magnet has a net moment or is an antiferromagnet in 82 of 96, made strong magnets' net moments 14% too large on average, and gave moments to 13 of 22 that have no magnetic order. Its competing phases and elements may have used any of our builds. Put on one zero, their energies agreed within 0.13 meV per atom in nine of ten, but about one magnetic run in fifty ended in another state."}, "notes": ["The moments are spins alone, and a site's is that within a sphere whose radius is about 0.4 of its atom's shortest bond.", "A label such as Ni1 counts that element's sites, in the structure's order.", "The values with spin–orbit coupling rest on a further run, with no atom moved and the spins started along c. All the others leave it out.", "Moments that are too large can reverse the polarisation's sign, as they do in iron.", "r²SCAN puts the magnetic metals Cr, Fe and Co too low in energy beside many of their compounds, so one that has been made can seem unstable, most of all where that element is among its competing phases.", "In our tests r²SCAN made most magnetic metals' net moments too large, a few by over half. A weak moment can be several times too large, and even a large one may not be real."], "caution": "Some of these results are doubtful; see the notes after them.", "structure": {"cell": {"a": 3.594, "c": 7.162}, "sites": [["Fe", "1a", 0, 0, 0], ["Ni", "1c", 0.5, 0.5, 0], ["Ni", "1d", 0.5, 0.5, 0.5], ["Ni", "4i", 0, 0.5, 0.2345], ["Au", "1b", 0, 0, 0.5]], "relaxed_in": "r²SCAN", "starting_structure": "a guess, made by putting other elements into a known structure and scaling its cell"}, "values": {"magnetic_order": "ferromagnetic", "kind_of_order_is_decided_in_this_method": true, "net_moment_μB_per_formula_unit": 7.22, "magnetisation_T": 0.91, "site_moments_μB": {"Fe": 3.13, "Ni1": 0.83, "Ni2": 0.72, "Ni3": 0.75, "Au": 0.04}, "spin_polarisation_at_fermi_level_percent": -59, "with_spin_orbit": {"sizes_of_spin_moments_μB": {"Fe": 3.13, "Ni": 0.76}, "net_spin_moment_μB_per_formula_unit": 7.2}, "without_it_on_the_same_k_points": {"sizes_of_spin_moments_μB": {"Fe": 3.13, "Ni": 0.76}, "net_spin_moment_μB_per_formula_unit": 7.2}, "list_of_orders": [{"order": "parallel spins", "energy_meV_per_magnetic_atom": 0}, {"order": "spins opposed in none of the Fe–Fe pairs at 3.59 Å and half at 7.16 Å", "energy_meV_per_magnetic_atom": 7.3}, {"order": "spins opposed in none of the Fe–Fe pairs at 3.59 Å and all at 7.16 Å", "energy_meV_per_magnetic_atom": 17.2}, {"order": "spins opposed in half of the Fe–Fe pairs at 3.59 Å and all at 7.16 Å", "energy_meV_per_magnetic_atom": 76}, {"order": "spins opposed in all of the Fe–Fe pairs at 3.59 Å and none at 7.16 Å", "energy_meV_per_magnetic_atom": 88}]}, "ground_state": {"method": "r²SCAN", "program": "dft", "energy_above_hull_meV_per_atom": 54}, "notes_on_the_results": {"notes": ["By their coarse meshes of k-points, the list's energies can be several meV off.", "The polarisation is averaged over about 0.1 eV, and is negative since it favours the minority spin.", "This is the lowest state found from nine collinear starts. The list's distances and energies, per Fe or Ni atom, are from rougher runs with fewer k-points, on the structure relaxed from parallel spins. With the two compared states relaxed and with the full k-points, the best other state of short period (spins opposed in none of the pairs at 3.59 Å and all at 7.16 Å) lies 16.7 meV per Fe or Ni atom higher. An order that turns over less often, as with two layers up and two down, or unevenly, as with one spin in four, lies closer to parallel spins, at +7.3 meV per Fe or Ni atom in the rougher runs, but isn't counted as the best other state. The list leaves out further states, from +76 up."]}}